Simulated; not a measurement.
{"formula": "PbCd2Br6", "space_group": "C2/m", "property": "effective masses", "method": {"name": "r²SCAN+rVV10 without spin–orbit coupling or phonons, as the bare bands' conductivity masses, averaged over each edge's carriers at 300 K", "program": "The DFT code and BoltzTraP2 26.3.1", "known_error": "In our tests against HSE06 with spin–orbit coupling, r²SCAN's mean masses were 8% off for the electrons of 12 semiconductors and 13% off for the holes of nine, which were mostly too light."}, "notes": ["A carrier's mass is the harmonic mean over directions.", "The distance to the next band is the least at one k-point, among the states within 0.1 eV of the edge.", "Spin–orbit coupling on its heavy atoms can change the masses markedly.", "Coordinates of k are in the reciprocal axes of the conventional cell.", "The remaining notes are on the crystal's structure and ground state.", "Without spin–orbit coupling, the gap in r²SCAN+rVV10 of a halide of Tl or Pb is typically about 10% too narrow."], "caution": "Some of these results are doubtful; see the notes after them.", "values": {"electron_mass_mₑ": 0.54, "electron_masses_by_direction_mₑ": {"along b": 0.39, "at 4° from c": 0.55, "at 4° from the normal to the bc plane": 0.82}, "electron_mass_within_layers_mₑ": 0.5, "electron_density_of_states_mass_mₑ": 0.55, "effective_density_of_conduction_states_at_300_K_per_cm3": 1e+19, "conduction_bottom_at": "Γ", "distance_to_the_next_conduction_band_eV": 0.55, "hole_mass_mₑ": 1.5, "hole_masses_by_direction_mₑ": {"along c": 0.65, "along b": 2.1, "normal to the bc plane": 28}, "hole_mass_within_layers_mₑ": 1.8, "hole_density_of_states_mass_mₑ": 4.1, "effective_density_of_valence_states_at_300_K_per_cm3": 2.1e+20, "valence_top_at": "near k = (0, 0.11, 0.5)", "distance_to_the_next_valence_band_eV": 0.53}, "structure": {"cell": {"a": 17.142, "b": 4.09, "c": 8.072, "beta": 99.1}, "sites": [["Pb", "2a", 0, 0, 0], ["Cd", "4i", 0.3301, 0, 0.6578], ["Br", "4i", 0.1669, 0, 0.5796], ["Br", "4i", 0.1774, 0, 0.1074], ["Br", "4i", 0.4942, 0, 0.7249]], "relaxed_in": "r²SCAN+rVV10", "starting_structure": "a calculated one from the Alexandria database"}, "ground_state": {"method": "r²SCAN+rVV10", "program": "dft", "energy_above_hull_meV_per_atom": 26, "magnetic_order": "none"}, "notes_on_the_results": {"notes": ["With spin–orbit coupling the conduction bottom is at a point near k = (0.31, 0, −0.14), so the electrons' masses may differ from these."]}, "run_times": {"this_property": ["r²SCAN+rVV10 single point with band energies, 5 runs (9 atoms, 36 k-points): from 8 s (bands at 257 k-points) to 13 s (bands at 320 k-points) on 16 vCPUs, summing to 51 s.", "r²SCAN+rVV10 single point with band energies (9 atoms, 36 k-points, bands at 1 k-point): 6 s on 4 vCPUs (AMD EPYC).", "BoltzTraP2, band interpolation and Boltzmann transport (9 atoms, 2 bands, 567 irreducible k-points): 6 s on 4 vCPUs (AMD EPYC).", "Together these used 14 vCPU-minutes."]}}